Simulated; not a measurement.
{"formula": "Y4RhIn", "space_group": "C2/c", "property": "Bader charges", "method": {"name": "r²SCAN, with Bader's analysis of the density", "program": "our DFT code", "known_error": "In our tests on over 100 crystals, our DFT code's and VASP's mean charges of an element differed by 0.01 e in the median, and by about 0.3 e at most, in perchlorates, where our DFT code's match a calculation with all the electrons."}, "notes": ["Sites are numbered by element in the order of the structure's list, and are given only where an element's atoms differ by 0.05 e or more.", "A Bader charge is not an oxidation state: in a salt it's usually smaller, and in an alloy it also counts how the atoms share the space.", "Our own script averages the atoms' charges, and gives any maximum of the density on a bond between two like atoms of a non-metal or metalloid to those atoms."], "caution": "Some of these results are doubtful; see the notes after them.", "structure": {"cell": {"a": 8.785, "b": 12.965, "c": 6.143, "beta": 107.31}, "sites": [["Y", "8f", 0.1092, 0.168, 0.0464], ["Y", "8f", 0.2121, 0.4213, 0.394], ["Rh", "4e", 0, 1.0007, 0.25], ["In", "4e", 0, 0.625, 0.25]], "relaxed_in": "r²SCAN", "starting_structure": "a calculated one from the Alexandria database"}, "values": {"mean_charges_e": null}, "ground_state": {"method": "r²SCAN", "program": "our DFT code", "energy_above_hull_meV_per_atom": 78, "magnetic_order": "ferromagnetic", "kind_of_order_is_decided_in_this_method": false}, "notes_on_the_results": {"notes": ["A run for this analysis departs from the ground state's: a moment differs by 0.19 μB. So one of the two isn't converged, or they are in different states. For that reason its figures, which follow, don't count as the crystal's values.", "Bader charges, in e, as each element's mean: Y +1.21, Rh −2.50 and In −2.34.", "Where an element's atoms differ, their charges by site are: Y1 +1.12 and Y2 +1.30.", "The atoms' regions have mean volumes, in Å³, of: Y 22.1, Rh 32.2 and In 46.4.", "The remaining notes are on the crystal's structure and ground state.", "The crystal lies 78 meV per atom above another structure of this formula, one built by analogy with a form of Tb₄RhIn, in space group F-43m.", "The magnetic order is undecided, since a rougher run with opposed spins, which are slight within the atomic spheres, ended near or below parallel spins and wasn't followed up. DFT often gives a metal weak moments that the real one lacks, so this one's may not be real."]}, "run_times": {"this_property": ["Our DFT code, r²SCAN single point with Bader charges, 2 runs (12 atoms, 288 k-points, spin-polarised): 2.3 to 3.3 min each on 16 vCPUs (Intel Xeon)."]}}